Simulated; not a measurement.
{"formula": "Nb2CrMn", "space_group": "P4/mmm", "property": "optical response and colour of a metal", "method": {"name": "r²SCAN", "program": "dft", "known_error": "In our tests on 21 metals, its reflectance near 633 nm missed the measured one by 4 percentage points in the median, but by 19 to 28 in copper, TiN and AuAl₂, and in an earlier test by 38 in VN."}, "notes": ["The spectrum is that of independent particles, without local fields or spin–orbit coupling. The free electrons' damping isn't calculated, but taken as 0.1 eV. The transitions between bands are smeared by 0.1 eV, and their lifetimes, which would smooth peaks and dips, are left out.", "A reflectance is a flat surface's at normal incidence, and the colour is that of its mirror reflection in daylight. They and ε are means over polarisations. The film is free-standing and has that mean ε, and the sunlight is AM1.5G. The sphere is far smaller than the wavelength, and a value for a range is a mean over photon energy.", "These are the figures of the magnetic order that is given, and can change much with that order. The plasma energy and colour can be far off if the moments are false.", "The lowest plasmon is taken as the first energy at which ε₁ rises through zero with an ε₂ under 2, or under 5 if that zero is sharp. The strongest peak of energy loss can lie far higher. Over 8 eV ε₁ often grazes zero, so the plasmon can be many eV wide, and another zero could have counted. Its energy hasn't been tested against measurement.", "The remaining notes are on the crystal's structure and ground state.", "r²SCAN puts the magnetic metals Cr, Fe and Co too low in energy beside many of their compounds, so one that has been made can seem unstable, most of all where that element is among its competing phases.", "r²SCAN can give a metal moments that are too large, or that the real one lacks, and can choose the wrong order."], "values": {"unscreened_plasma_energy_of_free_electrons_eV": 5.81, "least_unscreened_plasma_energy_over_polarisations_eV": 5.63, "polarisation_of_plasmon_and_onset": "none, as they are those of the mean ε", "lowest_plasmon_eV": 11.13, "interband_onset_eV": null, "reflectance_percent": {"450 nm": 61, "550 nm": 59, "633 nm": 57, "650 nm": 56}, "permittivity_at_633_nm": {"ε1": 13, "ε2": 31}, "interband_ε2": {"0.5 eV": 27, "0.75 eV": 29, "1 eV": 24, "1.25 eV": 25, "1.5 eV": 27, "2 eV": 31, "3 eV": 28, "5 eV": 19}, "colour_CIELAB": {"L*": 81, "a*": -1, "b*": -2, "C*": 2}, "sunlight_absorbed_by_an_opaque_piece_percent": 40, "daylight_through_a_10_nm_film_percent": 12, "width_of_hyperbolic_range_eV": 0.0, "absorption_of_a_small_sphere_in_water_um2_per_um3": {"400 to 700 nm": 7.6, "700 to 1350 nm": 4.3}, "mean_interband_ε2_from_800_to_2500_nm": 26}, "structure": {"cell": {"a": 3.074, "c": 6.163}, "sites": [["Nb", "2g", 0, 0, 0.2525], ["Cr", "1c", 0.5, 0.5, 0], ["Mn", "1d", 0.5, 0.5, 0.5]], "relaxed_in": "r²SCAN", "starting_structure": "a calculated one from the Alexandria database"}, "ground_state": {"method": "r²SCAN", "program": "dft", "energy_above_hull_meV_per_atom": 102, "magnetic_order": "ferromagnetic"}, "notes_on_the_results": {"notes": ["The free electrons' plasma energy is 5.81 eV (5.9 across c and 5.6 along c). The mean ε₁ first rises through zero at 1.09 eV, but with an ε₂ of 27 that is too damped to count as a plasmon. The lowest zero that is sharp, or has little loss, is the plasmon at 11.13 eV.", "Up to 8 eV, the mean ε₂ of the transitions between bands has a local peak of 36 at 2.4 eV. It is already over 1 at 0.3 eV, the lowest energy that is looked at, so no onset is given. A clear window, in which it stays under 1 just above the plasmon, is looked for only where the plasmon lies under 5 eV.", "The absorption of a small sphere of it in water has no strong, clear peak between 0.5 and 5 eV, but rises to 24 μm² per μm³ by 5 eV. The sphere's plasmon needs ε₁ near −3.5 and a small ε₂.", "From 2.67 eV to 2.72 eV, ε₁ is negative for one polarisation and positive for another. But to count as hyperbolic it has to be larger in size than ε₂ in both, and no such range is 0.05 eV wide. Within that stretch it comes nearest at 2.70 eV, where ε is 0.38 + 32i across c and −0.37 + 32i along c."]}, "run_times": {"this_property": ["r²SCAN single point with independent-particle optics (4 atoms, 3,872 k-points, 968-point k-mesh for the optics, 68 bands, k·p interpolation between the k-points, spin-polarised): 6.4 min on 4 vCPUs (Intel Xeon)."]}}